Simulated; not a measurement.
{"material": "Sm on InGaP₂(110)", "family": "semiconductors under one contact", "design": {"semiconductor": "InGaP2", "face": "(110)", "contact": "Sm"}, "name": "Sm on InGaP₂(110)", "semiconductor": "InGaP2", "semiconductor_face": "(110)", "contact": "Sm", "contact_structure": "double hcp", "contact_space_group": "P6_3/mmc", "spin": "none, so any magnetic order is left out", "terminating_element": null, "segregated_element": null, "method": "Periodic cells of alternating semiconductor and contact, each with two interfaces and its own orientation of the contact, which takes the strain. The learned potential PET-MAD chose each cell's endings and arrangement. Our DFT code then relaxed all but the semiconductor's middle in r²SCAN (PAW, 480 eV). A barrier joins r²SCAN's Fermi level to the bulk's HSE06 band edges through the electrostatic potential in that middle, with spin–orbit coupling in the valence edge. It and the interface energy are means of the cell's two interfaces. The interface energy is against the bulk semiconductor and the strained contact, whose strain energy is the learned potential's, at the chemical potentials given, which are in the middle of any range that is left free, and against the pure element for any added atoms. That with no reservoir has each cell at the potentials that favour it least, of those that the two crystals allow with the difference between the two mixed elements held as given. A relaxation has settled once its forces are under 0.12 eV/Å and the next step promises under 0.03 eV, or once they are under 0.35 eV/Å and two steps have gained under 0.03 eV.", "check_against_measurements": {"summary": "The calculated electron barriers were compared with 84 published values, for cleanly laid metals and a few silicides on 16 semiconductors, and their difference between two semiconductors under one contact was 0.42 eV off (root mean square), or 0.38 eV without two partly finished cases. Diamond, SiC, GaN and ZnO were then set aside, as their barriers had been 0.6 to 1.2 eV off in separate checks of changing the contact, and on the other eleven it was 0.30 eV off, against 0.58 eV for predicting none, with barriers that were 0.16 eV too low on average, and nearly 0.4 eV on ZnS, ZnTe and CdTe. The difference between two contacts on one III–V crystal was worse than predicting none, and so was that between two nitrides or other such compounds on Si or Ge. On Ge, counting a later comparison, six of the seven contacts that were calculated under 0.35 eV measure 0.49 to 0.60. The ordered alloys, InAs, GaSb, AlSb, AlP, BP, BAs, BeTe, CdSe, the polar faces of CdS, compound contacts on any of these but Si and Ge, hole barriers, interface energies and the effect of changing the face are unchecked.", "properties": {"electron barrier": {"bar": "missed, with an error in a change of 0.42 eV, against a bar of 0.40 and 1.50 for predicting no change, once two partly finished cases are counted", "least_change_taken_as_resolved": "0.45 eV"}}, "failed": {"a barrier's change between two contacts on one III–V crystal": "an error in a change of 0.22 eV, against a bar of 0.40 and 0.17 for predicting no change", "a barrier's change between two nitrides or other such compounds on Si or Ge": "an error in a change of 0.36 eV, against a bar of 0.40 and 0.26 for predicting no change"}}, "known_limit": "Where our DFT code holds a lanthanide's 4f shell in the core, it uses pslibrary's PAW files with an added f projector. That projector was set by agreement with VASP, so a repeat in VASP isn't wholly independent.", "notes": ["the 4f electrons of Sm are held in the core, as for a trivalent atom", "every interface is clean and at 0 K; the search lets the outer 3 to 4 Å of each crystal mix, which for a reactive metal can take up most or all of the contact, as that may be only 11 Å thick", "the search is short and can miss the lowest arrangement, and the barriers have no image lowering or band bending", "the k-mesh is shifted to leave out the zone's centre, so states at a band's very edge aren't sampled; a negative barrier means that the Fermi level lies in the band, and its size is rough", "VASP supplied the band edges' small steps from the k-mesh to the true extrema, and the spin–orbit shift", "the learned potential was given Y in place of Sm", "the two mixed elements' chemical potentials differ as the energies of formation of InP and GaP do, or as nearly as the contact allows", "InGaP₂ is an ordered crystal, which stands for the alloy with equal parts"], "caution": "Some of these results are doubtful; see the notes after them.", "electron_barrier_eV": 0.76, "hole_barrier_eV": 0.98, "hse06_band_gap_eV": 1.73, "interface_energy_J_per_m2": -3.25, "interface_energy_with_no_reservoir_J_per_m2": -3.13, "values_are": "means over the cells", "cells_without_a_result": 0, "barrier_standard_error_eV": 0.14, "barrier_standard_error_is": "from the 0.14 eV by which such a contact's cells usually scatter", "chemical_potentials_against_the_elements_eV": {"In": -0.35, "Ga": -0.64, "P": -0.35, "Sm": 0.0}, "cells": [{"contact_face": "(0001)", "contact_strains_percent": [6.2, -6.8], "area_angstrom2": 91.5, "formula": "Ga27In29P60Sm64", "electron_barrier_eV": 0.76, "hole_barrier_eV": 0.98, "interface_energy_J_per_m2": -3.25, "depth_of_the_deepest_atom_whose_bonding_differs_from_the_bulks_angstrom": 3.7, "k_mesh": [4, 2, 1], "largest_force_eV_per_angstrom": 0.065, "relaxation_settled": true, "thickest_mixed_layer_angstrom": 8.7, "contact_atoms": 64, "contact_atoms_over_3.6_angstrom_from_the_semiconductors": 28, "structure_from_the_learned_potential": {"lattice_angstrom": [[4.002, 5.714, 0.0], [-12.006, 5.714, 0.0], [-1.259, 4.046, 50.622]], "species": ["P", "Sm", "Sm", "Sm", "Sm", "Sm", "Sm", "Sm", "P", "P", "Ga", "P", "Ga", "In", "Sm", "Sm", "Sm", "Sm", "In", "Sm", "Sm", "P", "P", "In", "P", "P", "Sm", "Sm", "In", "Sm", "In", "P", "Sm", "P", "Ga", "P", "P", "Ga", "Ga", "Ga", "In", "P", "In", "In", "In", "P", "P", "P", "Ga", "P", "Ga", "P", "Ga", "P", "Ga", "P", "P", "In", "P", "In", "P", "In", "P", "In", "Ga", "P", "Ga", "P", "Ga", "P", "Ga", "P", "P", "In", "P", "In", "P", "In", "P", "In", "Ga", "P", "Ga", "P", "Ga", "P", "Ga", "P", "P", "In", "P", "In", "P", "In", "P", "In", "Ga", "P", "Ga", "P", "Ga", "P", "Ga", "P", "P", "P", "P", "P", "In", "In", "In", "In", "Ga", "Ga", "P", "Ga", "Ga", "P", "P", "P", "In", "P", "P", "In", "P", "In", "In", "Sm", "Sm", "Sm", "Sm", "Sm", "Sm", "Sm", "P", "Ga", "P", "P", "P", "P", "Sm", "Sm", "Sm", "Sm", "Sm", "Sm", "Sm", "Sm", "Sm", "Sm", "Sm", "Sm", "Sm", "Sm", "Sm", "Sm", "Sm", "Sm", "Sm", "Sm", "Sm", "Sm", "Sm", "Sm", "Sm", "Sm", "Sm", "Sm", "Sm", "Sm", "Sm", "Sm", "Sm", "Sm", "Sm", "Sm", "Sm", "Sm", "Sm", "Sm"], "cartesian_positions_angstrom": [[-8.166, 8.301, -19.58], [-3.312, 2.43, -18.386], [-8.998, 5.65, -18.938], [1.019, 2.53, -18.736], [-8.896, 11.016, -18.501], [-5.474, 7.601, -18.7], [-6.093, 4.09, -18.947], [-0.87, 4.983, -17.548], [-3.628, 5.221, -18.327], [-6.983, 5.91, -17.068], [-2.697, 7.354, -17.408], [1.675, 4.072, -16.57], [-1.028, 2.022, -16.693], [-10.662, 5.972, -16.25], [-7.969, 8.258, -15.884], [-4.147, 9.508, -15.717], [-5.206, 1.574, -14.93], [-4.748, 5.503, -15.567], [-2.507, 3.432, -14.929], [2.45, 5.816, -14.62], [0.646, 3.0, -14.278], [-5.601, 7.763, -14.203], [-6.26, 3.871, -13.615], [-6.8, 10.989, -13.355], [0.244, 5.859, -13.133], [-8.792, 8.983, -13.142], [-7.355, 6.444, -12.588], [-4.151, 8.334, -11.946], [-0.395, 1.656, -11.628], [-4.226, 2.734, -11.84], [-1.563, 4.378, -12.012], [-9.341, 4.985, -11.229], [1.744, 4.554, -11.066], [-6.055, 7.026, -10.19], [-4.044, 5.432, -10.233], [-2.545, 1.424, -10.065], [-2.298, 7.298, -10.086], [-11.055, 5.993, -9.786], [-0.569, 5.741, -9.796], [-8.214, 6.238, -9.48], [-9.868, 8.276, -8.215], [-7.996, 10.19, -8.124], [-6.02, 8.557, -8.056], [-2.024, 2.815, -8.008], [-1.982, 8.664, -7.953], [0.051, 4.304, -8.003], [-3.961, 4.464, -8.006], [-8.03, 4.435, -7.956], [-8.004, 5.714, -6.003], [-6.003, 7.021, -6.003], [-4.002, 5.714, -6.003], [-2.001, 7.021, -6.003], [4.002, 5.714, -6.003], [-10.005, 7.021, -6.003], [0.0, 5.714, -6.003], [-2.001, 1.308, -6.003], [-8.004, 4.406, -4.002], [-6.003, 8.57, -4.002], [-4.002, 4.406, -4.002], [-6.003, 2.857, -4.002], [-8.004, 10.119, -4.002], [2.001, 2.857, -4.002], [0.0, 4.406, -4.002], [-2.001, 2.857, -4.002], [-8.004, 5.714, -2.001], [-6.003, 7.021, -2.001], [-4.002, 5.714, -2.001], [-2.001, 7.021, -2.001], [4.002, 5.714, -2.001], [-10.005, 7.021, -2.001], [0.0, 5.714, -2.001], [-2.001, 1.308, -2.001], [-8.004, 4.406, 0.0], [-6.003, 8.57, 0.0], [-4.002, 4.406, 0.0], [-6.003, 2.857, 0.0], [-8.004, 10.119, 0.0], [2.001, 2.857, 0.0], [0.0, 4.406, 0.0], [-2.001, 2.857, 0.0], [-8.004, 5.714, 2.001], [-6.003, 7.021, 2.001], [-4.002, 5.714, 2.001], [-2.001, 7.021, 2.001], [4.002, 5.714, 2.001], [-10.005, 7.021, 2.001], [0.0, 5.714, 2.001], [-2.001, 1.308, 2.001], [-8.004, 4.406, 4.002], [-6.003, 8.57, 4.002], [-4.002, 4.406, 4.002], [-6.003, 2.857, 4.002], [-8.004, 10.119, 4.002], [2.001, 2.857, 4.002], [0.0, 4.406, 4.002], [-2.001, 2.857, 4.002], [-8.004, 5.714, 6.003], [-6.003, 7.021, 6.003], [-4.002, 5.714, 6.003], [-2.001, 7.021, 6.003], [4.002, 5.714, 6.003], [-10.005, 7.021, 6.003], [0.0, 5.714, 6.003], [-2.001, 1.308, 6.003], [-8.015, 10.144, 7.976], [-4.013, 4.364, 7.997], [-7.98, 4.378, 7.995], [-0.013, 4.417, 7.99], [-6.01, 8.609, 7.951], [-10.01, 8.593, 8.008], [-2.002, 2.848, 8.019], [-2.01, 8.49, 8.083], [-8.026, 5.74, 9.926], [-7.977, 11.45, 9.94], [-5.996, 6.986, 9.875], [0.021, 5.714, 9.963], [-4.165, 5.431, 10.109], [-9.988, 7.056, 10.027], [-1.988, 1.337, 10.094], [-2.081, 6.962, 10.244], [-5.426, 3.464, 11.836], [-7.924, 10.15, 11.892], [0.176, 4.262, 11.878], [-5.942, 8.442, 11.929], [-7.998, 4.689, 12.078], [-2.165, 2.96, 12.109], [-9.675, 8.257, 12.276], [-1.654, 6.061, 12.955], [2.115, 5.82, 13.415], [-6.38, 6.098, 14.011], [-10.253, 5.314, 13.965], [-3.824, 8.544, 14.157], [0.086, 3.198, 14.532], [-3.95, 3.199, 14.6], [-3.648, 5.954, 14.926], [-8.874, 7.829, 15.071], [0.025, 6.077, 15.283], [-6.436, 8.634, 15.504], [-0.215, 0.681, 15.506], [-6.408, 4.163, 16.058], [-1.972, 7.278, 16.94], [-8.408, 9.924, 17.154], [-2.242, 1.572, 17.204], [-6.903, 6.703, 17.54], [-4.106, 4.663, 17.589], [-10.5, 7.16, 17.525], [-4.762, 9.488, 17.654], [-0.31, 4.472, 17.692], [-4.078, 7.053, 20.253], [-6.176, 4.291, 20.482], [-9.039, 6.039, 20.393], [3.397, 6.408, 20.308], [-0.379, 6.813, 20.223], [-7.029, 8.886, 20.367], [1.469, 3.56, 20.386], [-2.302, 3.858, 20.412], [-3.904, 4.941, 23.22], [-1.931, 7.794, 23.124], [-4.883, 9.542, 23.221], [-8.596, 9.984, 23.242], [-0.344, 4.612, 23.226], [-6.896, 6.681, 23.302], [-10.589, 7.121, 23.242], [-2.361, 1.77, 23.2], [-4.088, 7.198, 25.954], [-6.058, 4.256, 25.97], [-9.062, 5.845, 26.202], [3.349, 6.521, 26.077], [-0.498, 6.838, 25.975], [-7.115, 8.816, 26.205], [1.396, 3.614, 26.193], [-2.459, 3.969, 26.275], [-6.16, 6.506, 28.652], [-4.483, 9.554, 29.542], [-7.982, 10.66, 28.993], [0.904, 6.01, 28.785], [-2.574, 6.195, 29.11], [-9.455, 7.505, 28.945], [-0.712, 2.87, 29.099], [-4.667, 3.43, 29.274]]}, "structure_relaxed_in_r2scan": {"lattice_angstrom": [[4.002, 5.714, 0.0], [-12.006, 5.714, 0.0], [-1.252, 4.084, 50.961]], "species": ["P", "Sm", "Sm", "Sm", "Sm", "Sm", "Sm", "Sm", "P", "P", "Ga", "P", "Ga", "In", "Sm", "Sm", "Sm", "Sm", "In", "Sm", "Sm", "P", "P", "In", "P", "P", "Sm", "Sm", "In", "Sm", "In", "P", "Sm", "P", "Ga", "P", "P", "Ga", "Ga", "Ga", "In", "P", "In", "In", "In", "P", "P", "P", "Ga", "P", "Ga", "P", "Ga", "P", "Ga", "P", "P", "In", "P", "In", "P", "In", "P", "In", "Ga", "P", "Ga", "P", "Ga", "P", "Ga", "P", "P", "In", "P", "In", "P", "In", "P", "In", "Ga", "P", "Ga", "P", "Ga", "P", "Ga", "P", "P", "In", "P", "In", "P", "In", "P", "In", "Ga", "P", "Ga", "P", "Ga", "P", "Ga", "P", "P", "P", "P", "P", "In", "In", "In", "In", "Ga", "Ga", "P", "Ga", "Ga", "P", "P", "P", "In", "P", "P", "In", "P", "In", "In", "Sm", "Sm", "Sm", "Sm", "Sm", "Sm", "Sm", "P", "Ga", "P", "P", "P", "P", "Sm", "Sm", "Sm", "Sm", "Sm", "Sm", "Sm", "Sm", "Sm", "Sm", "Sm", "Sm", "Sm", "Sm", "Sm", "Sm", "Sm", "Sm", "Sm", "Sm", "Sm", "Sm", "Sm", "Sm", "Sm", "Sm", "Sm", "Sm", "Sm", "Sm", "Sm", "Sm", "Sm", "Sm", "Sm", "Sm", "Sm", "Sm", "Sm", "Sm"], "cartesian_positions_angstrom": [[-8.172, 8.321, -19.737], [-3.235, 2.531, -18.554], [-8.986, 5.686, -19.106], [0.915, 2.603, -19.009], [-8.808, 10.94, -18.626], [-5.459, 7.638, -18.921], [-6.092, 4.043, -19.188], [-0.844, 5.09, -17.676], [-3.658, 5.304, -18.459], [-6.938, 5.9, -17.243], [-2.751, 7.371, -17.454], [1.656, 4.052, -16.675], [-0.974, 2.095, -16.796], [-10.625, 6.038, -16.321], [-7.949, 8.236, -16.019], [-4.202, 9.585, -15.792], [-5.286, 1.543, -14.927], [-4.731, 5.521, -15.673], [-2.527, 3.385, -14.998], [2.499, 5.823, -14.676], [0.624, 3.036, -14.289], [-5.602, 7.816, -14.213], [-6.28, 3.952, -13.647], [-6.685, 10.768, -13.453], [0.267, 5.783, -13.146], [-8.748, 9.001, -13.224], [-7.411, 6.465, -12.598], [-4.13, 8.346, -11.912], [-0.409, 1.618, -11.69], [-4.115, 2.743, -11.962], [-1.489, 4.396, -11.912], [-9.404, 4.974, -11.142], [1.855, 4.493, -11.02], [-6.054, 6.989, -10.145], [-3.997, 5.49, -10.188], [-2.508, 1.448, -10.035], [-2.204, 7.298, -10.1], [-11.165, 5.96, -9.786], [-0.484, 5.758, -9.761], [-8.162, 6.17, -9.462], [-9.914, 8.199, -8.26], [-8.039, 10.16, -8.111], [-6.051, 8.558, -8.056], [-2.01, 2.845, -7.998], [-1.971, 8.653, -7.967], [0.069, 4.307, -7.96], [-3.966, 4.468, -7.986], [-8.036, 4.401, -7.906], [-8.004, 5.714, -6.003], [-6.003, 7.021, -6.003], [-4.002, 5.714, -6.003], [-2.001, 7.021, -6.003], [4.002, 5.714, -6.003], [-10.005, 7.021, -6.003], [0.0, 5.714, -6.003], [-2.001, 1.308, -6.003], [-8.004, 4.406, -4.002], [-6.003, 8.57, -4.002], [-4.002, 4.406, -4.002], [-6.003, 2.857, -4.002], [-8.004, 10.119, -4.002], [2.001, 2.857, -4.002], [0.0, 4.406, -4.002], [-2.001, 2.857, -4.002], [-8.004, 5.714, -2.001], [-6.003, 7.021, -2.001], [-4.002, 5.714, -2.001], [-2.001, 7.021, -2.001], [4.002, 5.714, -2.001], [-10.005, 7.021, -2.001], [0.0, 5.714, -2.001], [-2.001, 1.308, -2.001], [-8.004, 4.406, 0.0], [-6.003, 8.57, 0.0], [-4.002, 4.406, 0.0], [-6.003, 2.857, 0.0], [-8.004, 10.119, 0.0], [2.001, 2.857, 0.0], [0.0, 4.406, 0.0], [-2.001, 2.857, 0.0], [-8.004, 5.714, 2.001], [-6.003, 7.021, 2.001], [-4.002, 5.714, 2.001], [-2.001, 7.021, 2.001], [4.002, 5.714, 2.001], [-10.005, 7.021, 2.001], [0.0, 5.714, 2.001], [-2.001, 1.308, 2.001], [-8.004, 4.406, 4.002], [-6.003, 8.57, 4.002], [-4.002, 4.406, 4.002], [-6.003, 2.857, 4.002], [-8.004, 10.119, 4.002], [2.001, 2.857, 4.002], [0.0, 4.406, 4.002], [-2.001, 2.857, 4.002], [-8.004, 5.714, 6.003], [-6.003, 7.021, 6.003], [-4.002, 5.714, 6.003], [-2.001, 7.021, 6.003], [4.002, 5.714, 6.003], [-10.005, 7.021, 6.003], [0.0, 5.714, 6.003], [-2.001, 1.308, 6.003], [-8.025, 10.14, 7.954], [-4.014, 4.368, 7.966], [-7.985, 4.388, 7.975], [-0.02, 4.407, 7.977], [-6.013, 8.633, 7.921], [-10.015, 8.586, 8.014], [-2.012, 2.842, 8.025], [-2.013, 8.504, 8.06], [-8.036, 5.755, 9.911], [-7.99, 11.435, 9.931], [-6.025, 7.015, 9.812], [0.014, 5.703, 9.957], [-4.202, 5.487, 10.062], [-10.008, 7.046, 10.012], [-2.0, 1.315, 10.072], [-2.063, 7.004, 10.202], [-5.31, 3.509, 11.772], [-7.897, 10.087, 11.841], [0.162, 4.241, 11.85], [-5.889, 8.442, 11.86], [-7.947, 4.663, 12.008], [-2.064, 2.879, 12.126], [-9.699, 8.246, 12.262], [-1.71, 6.049, 12.894], [2.144, 5.781, 13.41], [-6.412, 6.11, 14.042], [-10.248, 5.274, 13.992], [-3.82, 8.531, 14.149], [0.134, 3.233, 14.596], [-3.951, 3.197, 14.626], [-3.673, 5.928, 14.941], [-8.843, 7.868, 15.097], [0.008, 6.096, 15.288], [-6.471, 8.617, 15.547], [-0.197, 0.686, 15.556], [-6.424, 4.132, 16.088], [-1.981, 7.208, 16.967], [-8.457, 9.917, 17.274], [-2.247, 1.525, 17.308], [-6.878, 6.716, 17.692], [-4.147, 4.604, 17.638], [-10.488, 7.16, 17.628], [-4.777, 9.536, 17.689], [-0.369, 4.428, 17.834], [-4.103, 7.055, 20.363], [-6.249, 4.354, 20.59], [-9.098, 6.098, 20.573], [3.38, 6.414, 20.473], [-0.416, 6.85, 20.284], [-7.009, 8.896, 20.465], [1.467, 3.576, 20.518], [-2.413, 3.844, 20.543], [-3.877, 4.934, 23.331], [-1.909, 7.791, 23.176], [-4.851, 9.515, 23.314], [-8.503, 9.932, 23.383], [-0.331, 4.617, 23.276], [-6.872, 6.652, 23.419], [-10.613, 7.122, 23.413], [-2.372, 1.748, 23.347], [-4.08, 7.163, 26.048], [-6.051, 4.199, 26.067], [-9.018, 5.866, 26.256], [3.368, 6.499, 26.233], [-0.577, 6.749, 26.029], [-7.019, 8.836, 26.377], [1.386, 3.647, 26.239], [-2.446, 3.892, 26.382], [-6.154, 6.439, 28.842], [-4.448, 9.449, 29.69], [-7.95, 10.702, 29.155], [0.923, 6.151, 28.859], [-2.586, 6.156, 29.181], [-9.393, 7.601, 28.922], [-0.662, 2.932, 29.221], [-4.714, 3.431, 29.373]]}}], "notes_on_the_results": {"notes": ["in cell 1 the two interfaces together are rich in the semiconductor's anions, as the search could choose among a face's endings and add atoms; a real contact with fewer to draw on could have another barrier", "in its cell the two crystals have mixed, so the interface isn't abrupt: the barrier there is that of the mixed layer found, and not of the contact's own crystal and face, and the interface energy includes the heat of that reaction, as far as this thin cell and short search let it go", "the search could add or remove atoms at the chemical potentials given, as if from a reservoir, and the interface energy includes what that gained; had the two crystals been their only source, with pure elements left over or the alloy's proportions shifted, the same cells would give −3.13 J/m², or less if those elements reacted in turn"]}, "run_times": ["structure search with the learned potential PET-MAD, 3 runs (180 to 232 atoms): 720 to 1,157 s each on 16 vCPUs (AMD EPYC).", "r²SCAN relaxation in our DFT code (180 atoms): 414 s on 16 vCPUs (AMD EPYC).", "r²SCAN single point in our DFT code (180 atoms): 431 s on 60 vCPUs (AMD EPYC)."]}